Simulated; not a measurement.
{"formula": "ScMgSn4", "space_group": "I4/mcm", "property": "optical response and colour of a metal", "method": {"name": "r²SCAN", "program": "dft", "known_error": "In our tests on 21 metals, its reflectance near 633 nm missed the measured one by 4 percentage points in the median, but by 19 to 28 in copper, TiN and AuAl₂, and in an earlier test by 38 in VN."}, "notes": ["The spectrum is that of independent particles, without local fields or spin–orbit coupling. The free electrons' damping isn't calculated, but taken as 0.1 eV. The transitions between bands are smeared by 0.1 eV, and their lifetimes, which would smooth peaks and dips, are left out.", "A reflectance is a flat surface's at normal incidence, and the colour is that of its mirror reflection in daylight. They and ε are means over polarisations. The film is free-standing and has that mean ε, and the sunlight is AM1.5G. The sphere is far smaller than the wavelength, and a value for a range is a mean over photon energy. The dip is the lowest clear local minimum from 390 to 750 nm, and its place is only rough.", "The lowest plasmon is taken as the first energy at which ε₁ rises through zero with an ε₂ under 2, or under 5 if that zero is sharp. The strongest peak of energy loss can lie far higher. Over 8 eV ε₁ often grazes zero, so the plasmon can be many eV wide, and another zero could have counted. Its energy hasn't been tested against measurement.", "The remaining notes are on the crystal's structure and ground state.", "r²SCAN puts grey tin, the reference for Sn, about 0.1 eV per atom too far below white tin, the metal (against the real difference in Mehl et al., arXiv:2010.07168). So a metal's formation energy can be about 0.1 eV too high for each Sn atom, as our fit to measured intermetallics also finds, with a wide scatter. That changes its energy above the hull only where elemental Sn is a competing phase."], "structure": {"cell": {"a": 6.811, "c": 13.035}, "sites": [["Sc", "4a", 0, 0, 0.25], ["Mg", "4c", 0, 0, 0], ["Sn", "16l", 0.1569, 0.6569, 0.1164]], "relaxed_in": "r²SCAN", "starting_structure": "a calculated one from the Alexandria database"}, "values": {"unscreened_plasma_energy_of_free_electrons_eV": 4.66, "least_unscreened_plasma_energy_over_polarisations_eV": 3.55, "polarisation_of_plasmon_and_onset": "across c", "lowest_plasmon_eV": 13.62, "interband_onset_eV": null, "reflectance_percent": {"450 nm": 57, "550 nm": 58, "633 nm": 61, "650 nm": 61}, "permittivity_at_633_nm": {"ε1": -5.9, "ε2": 21}, "dip_in_reflectance": {"wavelength_nm": 510, "reflectance_percent": 56}, "interband_ε2": {"0.5 eV": 114, "0.75 eV": 57, "1 eV": 39, "1.25 eV": 37, "1.5 eV": 26, "2 eV": 20, "3 eV": 19, "5 eV": 5.8}, "plasmonic_quality_−ε1/ε2_at_633_nm": 0.29, "colour_CIELAB": {"L*": 81, "a*": 3, "b*": 1, "C*": 3}, "sunlight_absorbed_by_an_opaque_piece_percent": 33, "daylight_through_a_10_nm_film_percent": 22, "width_of_hyperbolic_range_eV": 0.0, "absorption_of_a_small_sphere_in_water_um2_per_um3": {"400 to 700 nm": 13, "700 to 1350 nm": 4.1}, "mean_interband_ε2_from_800_to_2500_nm": 50}, "ground_state": {"method": "r²SCAN", "program": "dft", "energy_above_hull_meV_per_atom": 118, "magnetic_order": "none"}, "notes_on_the_results": {"notes": ["The free electrons' plasma energy is 4.66 eV (5.1 across c and 3.6 along c). The plasmon is given for light polarised across c, where the crystal conducts best. With the transitions between bands, the lowest plasmon lies at 13.62 eV, where that polarisation's ε₁ rises through zero and ε₂, with the free electrons' part, is 0.20.", "For light polarised across c, the ε₂ of the transitions between bands is already over 1 at 0.3 eV, the lowest energy that is looked at, so no onset is given. A clear window, in which it stays under 1 just above the plasmon, is looked for only where the plasmon lies under 5 eV.", "At 633 nm, by axis, ε is −9.3 + 20i across c and 0.80 + 22i along c. Depending on the polarisation, it reflects 64% across c and 55% along c, a contrast of 9 points.", "The absorption of a small sphere of it in water has no strong, clear peak between 0.5 and 5 eV, but rises to 77 μm² per μm³ by 5 eV. The sphere's plasmon needs ε₁ near −3.5 and a small ε₂.", "From 2.43 eV to 2.83 eV, ε₁ is negative for one polarisation and positive for another, and that is the widest of several such stretches. But to count as hyperbolic it has to be larger in size than ε₂ in both, and no such range is 0.05 eV wide. Within that stretch it comes nearest at 2.76 eV, where ε is −4.9 + 18i across c and 0.87 + 21i along c."]}, "run_times": {"this_property": ["r²SCAN single point with independent-particle optics (12 atoms, 200 k-points, 100-point k-mesh for the optics, 173 bands, k·p interpolation between the k-points): 61 s on 4 vCPUs (AMD EPYC)."]}}